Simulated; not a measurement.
{"formula": "HfCoBC", "space_group": "P4/nmm", "property": "magnetic moments under pressure", "method": {"name": "r²SCAN, from cells of slightly less and more volume with the shape and atoms relaxed, at 0 K", "program": "dft", "known_error": "In our tests of r²SCAN on three strongly magnetic metals, the net moment's fall with pressure was within 12% of the measured one in two of them, but three times too small in YFe₂, and in 29 crystals whose d ln m/d ln V was 1 or more, another meta-GGA found no magnetic order in half, and typically differed by a factor of two in the rest."}, "notes": ["The values leave out spin–orbit coupling.", "The remaining notes are on the crystal's structure and ground state.", "r²SCAN puts the magnetic metals Cr, Fe and Co too low in energy beside many of their compounds, so one that has been made can seem unstable, most of all where that element is among its competing phases."], "caution": "The crystal's structure or ground state is in some doubt; see the notes after the results.", "values": {"log_moment_slope_with_log_volume": null, "hydrostatic_bulk_modulus_GPa": 251}, "structure": {"origin_choice": 2, "cell": {"a": 3.336, "c": 7.407}, "sites": [["Hf", "2c", 0.25, 0.25, 0.3406], ["Co", "2a", 0.75, 0.25, 0], ["B", "2c", 0.25, 0.25, 0.8473], ["C", "2c", 0.25, 0.25, 0.6367]], "relaxed_in": "r²SCAN", "starting_structure": "a calculated one from the Alexandria database"}, "ground_state": {"method": "r²SCAN", "program": "dft", "energy_above_hull_meV_per_atom": 58, "magnetic_order": "ferromagnetic", "kind_of_order_is_decided_in_this_method": false}, "notes_on_the_results": {"notes": ["With 2% less and more volume (steps of 0.02 in ln V), and the shape and atoms relaxed, in the same magnetic order, the pressure changes by +5.24 and −4.82 GPa, which is a bulk modulus of 251 GPa. Each 1% of volume changes a by 0.34% and c by 0.33%.", "The moments are too weak for a slope, at 0.042 μB per atom. From the squeezed cell to the stretched one, the integral of the spin density's size is 0.039, 0.042 and 0.044 μB per atom.", "The remaining notes are on the crystal's structure and ground state.", "The magnetic order is undecided, since the lowest states are too close to rank with confidence. DFT often gives a metal weak moments that the real one lacks, so this one's may not be real."]}, "run_times": {"this_property": ["r²SCAN relaxation in a fixed cell, 5 runs (8 atoms, 1,152 k-points, spin-polarised): from 10 s (2 steps) to 18 s (4 steps) on 16 vCPUs, summing to 67 s."]}}